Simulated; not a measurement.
{"material": "amorphous Zr₀.₇Er₀.₃O₁.₈₅ on Si", "family": "amorphous insulators on silicon, germanium and other cubic channels", "design": {"channel": "Si", "host": "Zr", "guest": "Er", "share": 0.3, "nitrogen": 0}, "what": "one periodic stack of amorphous Zr₀.₇Er₀.₃O₁.₈₅ and Si(001), with two interfaces", "formula": "Er12Zr28O90Si88", "method": "A stack is periodic, with two abrupt interfaces on Si(001), and has no native oxide, interlayer, hydrogen or fixed charge. The insulator has just enough extra anions to take the electrons of the faces' cut bonds. The insulator was melted and quenched between the faces by the learned potential PET-MAD, with every mass set to 25 u, under restraints that keep the channel whole, its back bonds free of anions, the anions apart and the film unpolarised. Then r²SCAN relaxed it for up to about eight steps at one k-point, with the channel's inner planes held, and lined up the two sides by the potentials at their atoms. The insulator's edges are medians over 6 cells of the glass alone, which PET-MAD quenched and r²SCAN relaxed. They are from PBE0 with 1/ε∞ of exact exchange, in one snapshot of PET-MAD's zero-point and 300 K vibrations. The channel's edges are HSE06's at r²SCAN's lattice, with the valence edge raised as spin–orbit coupling raises r²SCAN's. The code is our DFT code, but for the channel's lattice and spin–orbit shift and the glass's ε∞, which are VASP's.", "check_against_measurements": {"summary": "This method failed its check, against internal photoemission from one group on 12 channels and photoemission from seven groups on silicon. Between channels, a change in the insulator's conduction edge over the channel's valence edge was 0.68 eV off (root mean square), where 0.5 was allowed and predicting no change gives 0.70. A change of insulator was 0.69 eV off for electrons, against 0.64, and 0.87 for holes, against 0.92. Without silica, both were about twice as far off as predicting no change. Against internal photoemission, the conduction edges of insulators other than silica lay 0.5 eV too low on silicon, on average, and 0.5 eV too high on germanium. Barriers for holes were 0.7 eV too high on average, and Al₂O₃'s and HfO₂'s on silicon 0.9 to 2.3 eV too high. Nine of the alloy channels weren't compared, SiGe among them. The channel's gap, which the barrier for electrons subtracts, is unchecked, as are the density, the permittivity and the bonds.", "properties": {}}, "known_limit": "Where our DFT code holds a lanthanide's 4f shell in the core, it uses pslibrary's PAW files with an added f projector. That projector was set by agreement with VASP, so a repeat in VASP isn't wholly independent.", "caveats": ["The potential feels no long-range field, and it sets where the ions near the interface end up, and so the interface's dipole. Melting eight pairs again in r²SCAN moved their mean barriers by up to 0.7 eV, and the standard errors leave that out.", "A stack has a gap if r²SCAN gives it over 0.3 eV at its one k-point. The others are averaged in, and the mean is unsound if they are the majority.", "The learned potential treated Er as Y. DFT has Er with its 4f shell in the core, so the edges leave out any 4f levels.", "By our own rule, a cell is partly crystallised if its cations' strongest Bragg peak is over half a perfect crystal's. Glassy ones have 0.15 to 0.4 of it, and some lie between.", "The hybrid's gaps of these glasses can miss those of real films by about 2 eV either way. Silica's is 9.9 eV against a measured 8.9 (Afanas'ev and Stesmans, 2000)."], "why_null": "On silicon, melts by this potential put the conduction edges of Al₂O₃, AlN and ZrO₂ 0.9 to 1.7 eV below those from internal photoemission, so such melts' barriers are left null where the cations are mostly Al or mostly Zr.", "against_photoemission": "This very pair wasn't compared. In the check's ZrO₂ on Si, the insulator's conduction edge over the channel's valence edge is 0.57 eV below the median of 3 series of measurements (whose values span 1.0 eV), and the barrier for holes is 0.30 eV above the median of 3 series of measurements (whose values span 0.6 eV). This design may miss by another amount.", "this_stack": {"electron_barrier_ev": null, "hole_barrier_ev": null, "r2scan_gap_at_one_k_point_ev": 1.235}, "mean_of_all_stacks": {"electron_barrier_ev": null, "hole_barrier_ev": null, "percent_with_a_gap": 90.0}, "partly_crystallised": false, "strongest_bragg_peak_of_the_cations": 0.41, "mean_atom_of_the_channel_faces": {"bonds_to_insulator_anions": 2.0, "bonds_to_insulator_cations": 0.0, "bonds_along_the_face": 0.0, "share_with_under_four_bonds": 0.0}, "largest_force_left_ev_angstrom": 0.502, "quench_ps": 14.1, "structure_from_learned_potential": {"lattice_angstrom": [[10.88, 0.0, 0.0], [0.0, 10.88, 0.0], [0.0, 0.0, 30.632]], "sites_fractional": [["Si", 0.9853, 0.9825, 0.4465], ["Si", 0.2775, 0.271, 0.4376], ["Si", 0.019, 0.5255, 0.4376], ["Si", 0.2309, 0.7384, 0.4433], ["Si", 0.5453, 0.0212, 0.4539], ["Si", 0.7351, 0.2475, 0.4464], ["Si", 0.4922, 0.4724, 0.4465], ["Si", 0.7894, 0.7606, 0.4435], ["Si", 0.1319, 0.3801, 0.3975], ["Si", 0.3918, 0.1183, 0.4026], ["Si", 0.1282, 0.8816, 0.3992], ["Si", 0.3794, 0.6222, 0.4043], ["Si", 0.6243, 0.3719, 0.3975], ["Si", 0.8771, 0.1297, 0.4038], ["Si", 0.6348, 0.8745, 0.4054], ["Si", 0.8815, 0.629, 0.3927], ["Si", 0.0014, 0.2499, 0.3566], ["Si", 0.2566, 0.0044, 0.3565], ["Si", 0.0067, 0.7582, 0.3527], ["Si", 0.2564, 0.5064, 0.3548], ["Si", 0.5008, 0.2471, 0.3544], ["Si", 0.7525, 0.0025, 0.3575], ["Si", 0.5038, 0.7513, 0.3592], ["Si", 0.7489, 0.4998, 0.3543], ["Si", 0.125, 0.125, 0.3108], ["Si", 0.375, 0.375, 0.3108], ["Si", 0.125, 0.625, 0.3108], ["Si", 0.375, 0.875, 0.3108], ["Si", 0.625, 0.125, 0.3108], ["Si", 0.875, 0.375, 0.3108], ["Si", 0.625, 0.625, 0.3108], ["Si", 0.875, 0.875, 0.3108], ["Si", 0.0, 0.0, 0.2664], ["Si", 0.25, 0.25, 0.2664], ["Si", 0.0, 0.5, 0.2664], ["Si", 0.25, 0.75, 0.2664], ["Si", 0.5, 0.0, 0.2664], ["Si", 0.75, 0.25, 0.2664], ["Si", 0.5, 0.5, 0.2664], ["Si", 0.75, 0.75, 0.2664], ["Si", 0.125, 0.375, 0.222], ["Si", 0.375, 0.125, 0.222], ["Si", 0.125, 0.875, 0.222], ["Si", 0.375, 0.625, 0.222], ["Si", 0.625, 0.375, 0.222], ["Si", 0.875, 0.125, 0.222], ["Si", 0.625, 0.875, 0.222], ["Si", 0.875, 0.625, 0.222], ["Si", 0.0, 0.25, 0.1776], ["Si", 0.25, 0.0, 0.1776], ["Si", 0.0, 0.75, 0.1776], ["Si", 0.25, 0.5, 0.1776], ["Si", 0.5, 0.25, 0.1776], ["Si", 0.75, 0.0, 0.1776], ["Si", 0.5, 0.75, 0.1776], ["Si", 0.75, 0.5, 0.1776], ["Si", 0.125, 0.125, 0.1332], ["Si", 0.375, 0.375, 0.1332], ["Si", 0.125, 0.625, 0.1332], ["Si", 0.375, 0.875, 0.1332], ["Si", 0.625, 0.125, 0.1332], ["Si", 0.875, 0.375, 0.1332], ["Si", 0.625, 0.625, 0.1332], ["Si", 0.875, 0.875, 0.1332], ["Si", 0.9943, 0.0027, 0.0883], ["Si", 0.2452, 0.2583, 0.089], ["Si", 0.9956, 0.5014, 0.0878], ["Si", 0.2512, 0.7513, 0.0879], ["Si", 0.4965, 0.0011, 0.088], ["Si", 0.7457, 0.2572, 0.0874], ["Si", 0.4931, 0.5038, 0.0871], ["Si", 0.7484, 0.7549, 0.0879], ["Si", 0.1231, 0.3821, 0.0421], ["Si", 0.3655, 0.1297, 0.046], ["Si", 0.1197, 0.8742, 0.0457], ["Si", 0.3684, 0.6257, 0.0397], ["Si", 0.6174, 0.3827, 0.0414], ["Si", 0.8748, 0.1356, 0.0431], ["Si", 0.6218, 0.8774, 0.0419], ["Si", 0.8735, 0.6308, 0.0433], ["Si", 0.021, 0.2385, 0.997], ["Si", 0.2178, 0.0246, 0.004], ["Si", 0.0177, 0.7361, 0.9982], ["Si", 0.2202, 0.5226, 0.9929], ["Si", 0.5026, 0.235, 0.0002], ["Si", 0.7253, 0.033, 0.0019], ["Si", 0.5134, 0.7348, 0.9966], ["Si", 0.7287, 0.529, 0.999], ["O", 0.0181, 0.6882, 0.7223], ["Zr", 0.1351, 0.747, 0.6122], ["Zr", 0.3501, 0.2647, 0.5304], ["O", 0.268, 0.8037, 0.488], ["Zr", 0.3761, 0.9779, 0.6467], ["Er", 0.3553, 0.3451, 0.8997], ["O", 0.5136, 0.9533, 0.6003], ["O", 0.2328, 0.0037, 0.698], ["O", 0.2178, 0.2165, 0.4817], ["Er", 0.8956, 0.9318, 0.9084], ["Zr", 0.1313, 0.1717, 0.834], ["O", 0.5112, 0.9645, 0.7882], ["O", 0.7571, 0.7534, 0.8023], ["O", 0.6457, 0.1319, 0.4598], ["O", 0.9895, 0.5392, 0.879], ["O", 0.4997, 0.4824, 0.8899], ["O", 0.1465, 0.6238, 0.5598], ["O", 0.2154, 0.7252, 0.6767], ["O", 0.6233, 0.6301, 0.9805], ["Zr", 0.8598, 0.6728, 0.8538], ["Er", 0.1245, 0.5261, 0.696], ["O", 0.991, 0.0797, 0.8652], ["Zr", 0.86, 0.024, 0.7324], ["Zr", 0.1162, 0.1204, 0.5431], ["O", 0.1966, 0.0329, 0.7983], ["O", 0.4688, 0.7764, 0.9486], ["O", 0.602, 0.183, 0.6285], ["O", 0.5305, 0.2449, 0.8636], ["O", 0.0163, 0.6064, 0.6354], ["O", 0.0193, 0.8375, 0.568], ["Zr", 0.611, 0.4015, 0.844], ["O", 0.4684, 0.4707, 0.803], ["O", 0.0445, 0.4221, 0.7554], ["O", 0.7929, 0.7871, 0.6117], ["Zr", 0.4538, 0.2558, 0.6695], ["O", 0.7922, 0.493, 0.7474], ["Zr", 0.8896, 0.3993, 0.9067], ["O", 0.6725, 0.5146, 0.5741], ["O", 0.9617, 0.6273, 0.8003], ["O", 0.9785, 0.8104, 0.8616], ["Zr", 0.6053, 0.0915, 0.5715], ["O", 0.0276, 0.0381, 0.4931], ["O", 0.3321, 0.1583, 0.6319], ["O", 0.7941, 0.4211, 0.6516], ["Er", 0.1416, 0.1924, 0.6628], ["O", 0.8163, 0.0095, 0.6641], ["O", 0.0021, 0.9214, 0.7555], ["Er", 0.7984, 0.2137, 0.6459], ["O", 0.2219, 0.6154, 0.818], ["O", 0.4548, 0.693, 0.5601], ["O", 0.7865, 0.0743, 0.5789], ["O", 0.945, 0.5015, 0.4821], ["O", 0.4701, 0.0846, 0.7052], ["O", 0.2811, 0.8154, 0.7612], ["O", 0.7664, 0.3283, 0.4893], ["Zr", 0.0802, 0.4874, 0.8199], ["Zr", 0.1179, 0.8503, 0.7111], ["O", 0.6142, 0.1344, 0.9882], ["Zr", 0.3479, 0.3564, 0.7629], ["O", 0.7428, 0.2039, 0.7171], ["O", 0.1178, 0.3822, 0.6426], ["O", 0.7919, 0.4775, 0.955], ["O", 0.1166, 0.6376, 0.4554], ["Er", 0.6641, 0.8234, 0.6669], ["Zr", 0.8813, 0.3223, 0.7465], ["O", 0.7484, 0.0351, 0.7871], ["O", 0.5124, 0.7379, 0.8355], ["O", 0.7307, 0.2939, 0.8], ["Er", 0.5904, 0.1599, 0.7639], ["O", 0.1645, 0.2968, 0.5575], ["O", 0.8904, 0.5685, 0.5582], ["O", 0.7751, 0.6833, 0.4888], ["O", 0.1162, 0.6292, 0.9815], ["Zr", 0.834, 0.5854, 0.6209], ["O", 0.7589, 0.0197, 0.9503], ["Zr", 0.8396, 0.1641, 0.8352], ["O", 0.5073, 0.416, 0.6473], ["Er", 0.6371, 0.4935, 0.6982], ["Er", 0.1343, 0.82, 0.8179], ["O", 0.9624, 0.2103, 0.6955], ["Zr", 0.9017, 0.9402, 0.6081], ["Zr", 0.1915, 0.4638, 0.5903], ["O", 0.7671, 0.6518, 0.6837], ["O", 0.5149, 0.9974, 0.8915], ["Zr", 0.3491, 0.0054, 0.7571], ["O", 0.2829, 0.9671, 0.9616], ["O", 0.3849, 0.3653, 0.4635], ["O", 0.116, 0.1248, 0.9856], ["O", 0.5213, 0.2235, 0.5391], ["O", 0.7341, 0.0331, 0.8669], ["O", 0.957, 0.8121, 0.9593], ["O", 0.0345, 0.8763, 0.6532], ["Zr", 0.6458, 0.8881, 0.8276], ["O", 0.5215, 0.9767, 0.5038], ["O", 0.2751, 0.872, 0.6056], ["Zr", 0.494, 0.5471, 0.5915], ["O", 0.3858, 0.1821, 0.7809], ["O", 0.29, 0.0791, 0.5455], ["O", 0.2675, 0.4535, 0.9496], ["O", 0.5154, 0.6476, 0.7374], ["O", 0.2562, 0.1542, 0.8829], ["O", 0.3634, 0.4258, 0.5628], ["Zr", 0.7539, 0.504, 0.5139], ["Zr", 0.6207, 0.1349, 0.9117], ["O", 0.5486, 0.6465, 0.6479], ["O", 0.7306, 0.7906, 0.8852], ["O", 0.0361, 0.0975, 0.6019], ["O", 0.3036, 0.5658, 0.6308], ["O", 0.7732, 0.8567, 0.7258], ["O", 0.518, 0.3352, 0.7301], ["O", 0.4675, 0.2462, 0.948], ["O", 0.5759, 0.5137, 0.487], ["O", 0.9006, 0.8583, 0.4599], ["O", 0.2627, 0.8618, 0.8666], ["O", 0.98, 0.2964, 0.9502], ["Er", 0.5726, 0.6651, 0.903], ["O", 0.2221, 0.3476, 0.8211], ["Zr", 0.8459, 0.6834, 0.7452], ["Zr", 0.3331, 0.9864, 0.9008], ["Zr", 0.3939, 0.6663, 0.6855], ["O", 0.2831, 0.2969, 0.7046], ["O", 0.9492, 0.17, 0.78], ["O", 0.4519, 0.846, 0.6844], ["Zr", 0.4008, 0.6501, 0.7913], ["Er", 0.3843, 0.8655, 0.5415], ["O", 0.7404, 0.5223, 0.8671], ["Er", 0.9943, 0.6923, 0.5176], ["O", 0.3051, 0.5415, 0.7336], ["O", 0.7583, 0.2683, 0.8892], ["O", 0.9809, 0.3203, 0.846]]}, "structure_after_r2scan": {"lattice_angstrom": [[10.88, 0.0, 0.0], [0.0, 10.88, 0.0], [0.0, 0.0, 30.632]], "sites_fractional": [["Si", 0.9795, 0.9746, 0.4466], ["Si", 0.2752, 0.2594, 0.4368], ["Si", 0.0111, 0.5202, 0.4384], ["Si", 0.2211, 0.7331, 0.4451], ["Si", 0.5337, 0.0181, 0.4478], ["Si", 0.7265, 0.2398, 0.4467], ["Si", 0.4856, 0.4654, 0.4479], ["Si", 0.7835, 0.7567, 0.4419], ["Si", 0.1274, 0.3746, 0.3996], ["Si", 0.3889, 0.1172, 0.3985], ["Si", 0.1257, 0.8784, 0.3999], ["Si", 0.3746, 0.6194, 0.4066], ["Si", 0.6218, 0.3709, 0.3984], ["Si", 0.8726, 0.1249, 0.4048], ["Si", 0.6328, 0.8725, 0.4033], ["Si", 0.8789, 0.6253, 0.3924], ["Si", 0.9982, 0.2465, 0.3571], ["Si", 0.2523, 0.0007, 0.3554], ["Si", 0.0048, 0.7557, 0.3527], ["Si", 0.2527, 0.5028, 0.3561], ["Si", 0.5008, 0.2485, 0.3532], ["Si", 0.7515, 0.0008, 0.3566], ["Si", 0.5002, 0.7475, 0.359], ["Si", 0.7464, 0.4973, 0.3541], ["Si", 0.125, 0.125, 0.3108], ["Si", 0.375, 0.375, 0.3108], ["Si", 0.125, 0.625, 0.3108], ["Si", 0.375, 0.875, 0.3108], ["Si", 0.625, 0.125, 0.3108], ["Si", 0.875, 0.375, 0.3108], ["Si", 0.625, 0.625, 0.3108], ["Si", 0.875, 0.875, 0.3108], ["Si", 0.0, 0.0, 0.2664], ["Si", 0.25, 0.25, 0.2664], ["Si", 0.0, 0.5, 0.2664], ["Si", 0.25, 0.75, 0.2664], ["Si", 0.5, 0.0, 0.2664], ["Si", 0.75, 0.25, 0.2664], ["Si", 0.5, 0.5, 0.2664], ["Si", 0.75, 0.75, 0.2664], ["Si", 0.125, 0.375, 0.222], ["Si", 0.375, 0.125, 0.222], ["Si", 0.125, 0.875, 0.222], ["Si", 0.375, 0.625, 0.222], ["Si", 0.625, 0.375, 0.222], ["Si", 0.875, 0.125, 0.222], ["Si", 0.625, 0.875, 0.222], ["Si", 0.875, 0.625, 0.222], ["Si", 0.0, 0.25, 0.1776], ["Si", 0.25, 0.0, 0.1776], ["Si", 0.0, 0.75, 0.1776], ["Si", 0.25, 0.5, 0.1776], ["Si", 0.5, 0.25, 0.1776], ["Si", 0.75, 0.0, 0.1776], ["Si", 0.5, 0.75, 0.1776], ["Si", 0.75, 0.5, 0.1776], ["Si", 0.125, 0.125, 0.1332], ["Si", 0.375, 0.375, 0.1332], ["Si", 0.125, 0.625, 0.1332], ["Si", 0.375, 0.875, 0.1332], ["Si", 0.625, 0.125, 0.1332], ["Si", 0.875, 0.375, 0.1332], ["Si", 0.625, 0.625, 0.1332], ["Si", 0.875, 0.875, 0.1332], ["Si", 0.9963, 0.9999, 0.089], ["Si", 0.2459, 0.2569, 0.0897], ["Si", 0.9956, 0.5002, 0.0882], ["Si", 0.2523, 0.7493, 0.0882], ["Si", 0.4989, 0.9976, 0.0888], ["Si", 0.7473, 0.2542, 0.0877], ["Si", 0.4944, 0.5018, 0.0876], ["Si", 0.7493, 0.7519, 0.088], ["Si", 0.121, 0.3777, 0.0431], ["Si", 0.3665, 0.1249, 0.0483], ["Si", 0.1189, 0.8696, 0.0462], ["Si", 0.368, 0.6209, 0.0402], ["Si", 0.617, 0.3775, 0.0421], ["Si", 0.8749, 0.1289, 0.0437], ["Si", 0.6193, 0.8705, 0.042], ["Si", 0.8723, 0.6263, 0.0432], ["Si", 0.0216, 0.2308, 0.9989], ["Si", 0.221, 0.02, 0.0067], ["Si", 0.0183, 0.7301, 0.999], ["Si", 0.2196, 0.5154, 0.9947], ["Si", 0.504, 0.2258, 0.0029], ["Si", 0.726, 0.0234, 0.0036], ["Si", 0.5117, 0.7265, 0.9962], ["Si", 0.7267, 0.5221, 0.9997], ["O", 0.0029, 0.6505, 0.721], ["Zr", 0.1384, 0.7155, 0.612], ["Zr", 0.3572, 0.2443, 0.5282], ["O", 0.242, 0.7931, 0.4927], ["Zr", 0.3602, 0.9476, 0.6509], ["Er", 0.35, 0.3273, 0.9041], ["O", 0.5203, 0.942, 0.6129], ["O", 0.2193, 0.9715, 0.7013], ["O", 0.2277, 0.1881, 0.4801], ["Er", 0.882, 0.9088, 0.9084], ["Zr", 0.1204, 0.1532, 0.8388], ["O", 0.5007, 0.9419, 0.7886], ["O", 0.7464, 0.7405, 0.8012], ["O", 0.6314, 0.1283, 0.4601], ["O", 0.9772, 0.5214, 0.8802], ["O", 0.489, 0.4656, 0.8914], ["O", 0.1274, 0.5996, 0.5576], ["O", 0.2011, 0.6676, 0.6786], ["O", 0.6217, 0.6223, 0.9803], ["Zr", 0.8469, 0.6527, 0.8533], ["Er", 0.0943, 0.4786, 0.6977], ["O", 0.9797, 0.0564, 0.8675], ["Zr", 0.8625, 0.9929, 0.738], ["Zr", 0.118, 0.1062, 0.5421], ["O", 0.1855, 0.0152, 0.8016], ["O", 0.4635, 0.7619, 0.9479], ["O", 0.5957, 0.1955, 0.6412], ["O", 0.5198, 0.2296, 0.8686], ["O", 0.0044, 0.5661, 0.6344], ["O", 0.016, 0.8222, 0.5713], ["Zr", 0.5977, 0.3817, 0.8454], ["O", 0.4569, 0.451, 0.8046], ["O", 0.0376, 0.4033, 0.7635], ["O", 0.789, 0.7872, 0.6195], ["Zr", 0.4263, 0.2425, 0.6742], ["O", 0.7811, 0.474, 0.7478], ["Zr", 0.8801, 0.3802, 0.9083], ["O", 0.666, 0.5001, 0.5728], ["O", 0.9478, 0.6051, 0.8007], ["O", 0.9676, 0.7873, 0.8627], ["Zr", 0.603, 0.0896, 0.589], ["O", 0.021, 0.0273, 0.494], ["O", 0.3162, 0.1329, 0.6368], ["O", 0.7687, 0.4095, 0.6489], ["Er", 0.1278, 0.169, 0.6652], ["O", 0.9086, 0.034, 0.6748], ["O", 0.995, 0.8717, 0.759], ["Er", 0.8056, 0.2097, 0.6537], ["O", 0.2123, 0.6027, 0.8194], ["O", 0.4707, 0.7034, 0.5517], ["O", 0.7824, 0.0669, 0.598], ["O", 0.9371, 0.4989, 0.4835], ["O", 0.4563, 0.0582, 0.7076], ["O", 0.2695, 0.7938, 0.7644], ["O", 0.7599, 0.3214, 0.4894], ["Zr", 0.0752, 0.4738, 0.8236], ["Zr", 0.1192, 0.8033, 0.7144], ["O", 0.6168, 0.1271, 0.9896], ["Zr", 0.3384, 0.332, 0.7684], ["O", 0.755, 0.175, 0.7206], ["O", 0.1621, 0.3598, 0.6422], ["O", 0.788, 0.4665, 0.9557], ["O", 0.1073, 0.6321, 0.456], ["Er", 0.6338, 0.7904, 0.6657], ["Zr", 0.8764, 0.3103, 0.7516], ["O", 0.7381, 0.0116, 0.7902], ["O", 0.5013, 0.7145, 0.8351], ["O", 0.7164, 0.2689, 0.8023], ["Er", 0.5854, 0.1328, 0.7617], ["O", 0.1667, 0.2834, 0.5524], ["O", 0.871, 0.5814, 0.5575], ["O", 0.7579, 0.6765, 0.4858], ["O", 0.118, 0.624, 0.9829], ["Zr", 0.8215, 0.5736, 0.6208], ["O", 0.756, 0.003, 0.952], ["Zr", 0.8294, 0.1424, 0.8367], ["O", 0.444, 0.423, 0.662], ["Er", 0.6283, 0.4711, 0.6975], ["Er", 0.1268, 0.8027, 0.8219], ["O", 0.9669, 0.2877, 0.6927], ["Zr", 0.9165, 0.9248, 0.6159], ["Zr", 0.1947, 0.4436, 0.5861], ["O", 0.7501, 0.6322, 0.6857], ["O", 0.5085, 0.9796, 0.8917], ["Zr", 0.3357, 0.9908, 0.7601], ["O", 0.2894, 0.96, 0.9652], ["O", 0.3823, 0.3519, 0.4637], ["O", 0.1222, 0.1221, 0.9876], ["O", 0.5211, 0.1938, 0.5458], ["O", 0.726, 0.0133, 0.8692], ["O", 0.9566, 0.8043, 0.9596], ["O", 0.0425, 0.8353, 0.6553], ["Zr", 0.6332, 0.8717, 0.829], ["O", 0.4854, 0.9614, 0.4928], ["O", 0.2697, 0.8502, 0.6046], ["Zr", 0.4888, 0.5538, 0.5808], ["O", 0.3894, 0.1594, 0.7862], ["O", 0.2914, 0.0638, 0.5478], ["O", 0.2655, 0.4423, 0.9517], ["O", 0.5018, 0.6141, 0.7346], ["O", 0.2476, 0.1373, 0.8865], ["O", 0.3679, 0.4076, 0.5606], ["Zr", 0.7472, 0.5001, 0.5122], ["Zr", 0.6144, 0.1172, 0.9141], ["O", 0.5495, 0.6185, 0.6422], ["O", 0.7192, 0.7698, 0.8855], ["O", 0.0462, 0.0835, 0.602], ["O", 0.3038, 0.5832, 0.6145], ["O", 0.7592, 0.849, 0.7196], ["O", 0.5125, 0.3062, 0.7321], ["O", 0.462, 0.233, 0.9511], ["O", 0.5596, 0.5016, 0.4917], ["O", 0.8957, 0.8502, 0.4611], ["O", 0.2489, 0.8462, 0.8712], ["O", 0.977, 0.2855, 0.9518], ["Er", 0.5604, 0.6475, 0.9026], ["O", 0.2151, 0.3282, 0.8252], ["Zr", 0.8348, 0.6674, 0.7449], ["Zr", 0.3278, 0.9702, 0.9034], ["Zr", 0.3802, 0.6059, 0.6804], ["O", 0.2634, 0.251, 0.7142], ["O", 0.9446, 0.1442, 0.7806], ["O", 0.4271, 0.7986, 0.6813], ["Zr", 0.391, 0.6309, 0.7893], ["Er", 0.3707, 0.8657, 0.5374], ["O", 0.7285, 0.5022, 0.8673], ["Er", 0.9884, 0.6888, 0.5177], ["O", 0.2871, 0.5032, 0.735], ["O", 0.7514, 0.2458, 0.8918], ["O", 0.9707, 0.2971, 0.8481]]}, "definitions": "The barrier for holes is the channel's valence edge less the insulator's, and that for electrons is the insulator's conduction edge less the channel's. By our own rule, the glass's valence edge passes over one filled level for every 20 anions, which in oxides usually puts it 0.2 to 0.7 eV under the highest, and with nitrogen can put it further. Its conduction edge passes over up to as many empty levels that are spread over fewer than ten atoms.", "run_times": ["r²SCAN and HSE06 on the channel's crystal in our DFT code (8 atoms): 26 s on 16 vCPUs (Intel Xeon).", "melt, quench and vibrations of the glass with PET-MAD, 6 runs (97 atoms): 1,962 to 2,021 s each on 4 vCPUs (AMD EPYC).", "r²SCAN relaxation of the glass in our DFT code, 6 runs (97 atoms): 93 to 653 s each on 16 vCPUs (AMD EPYC, Intel Xeon).", "levels of the glass in our DFT code, once with HSE06 and twice with dielectric-dependent PBE0, 6 runs (97 atoms): 244 to 417 s each on 16 vCPUs (AMD EPYC, Intel Xeon).", "melt and quench of the insulator on the channel with PET-MAD, 10 runs (218 atoms): 455 to 1,350 s each on 16 vCPUs (AMD EPYC, Intel Xeon).", "r²SCAN relaxation of the stack in our DFT code, 10 runs (218 atoms): 136 to 282 s each on 16 vCPUs (AMD EPYC, Intel Xeon)."]}